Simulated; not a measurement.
{"formula": "LaTaO4", "space_group": "I4_1/a", "property": "Seebeck coefficient against doping and temperature", "of": {"carriers": "holes"}, "method": {"name": "Boltzmann equation at a constant relaxation time, on r²SCAN's bands with spin–orbit coupling", "program": "The DFT code and BoltzTraP2 26.3.1", "known_error": "In our only tests with gaps over 1 eV in r²SCAN, on three oxides and TiCoSb, whose gaps reach 2.2 eV, it fell short of all 14 measured coefficients, typically by a third."}, "notes": ["BoltzTraP2 interpolated the bands from 155 k-points that symmetry leaves distinct, and misses further points near the edges by about 1 meV.", "Each mass is that of one parabolic band with as many holes and the same conductivity or Seebeck coefficient.", "The values without an axis are for grains of all orientations side by side.", "While one sign of carrier conducts, the coefficient depends on how the relaxation time changes with energy, and not on its length. The second set of values has scattering in proportion to the density of states, which in doped crystals missed measurements by more, nearly always falling short, and sometimes had the wrong sign.", "Doping only moves the Fermi level in the static crystal's bands, which is crude at 10²¹ per cm³. Phonon drag and polarons are left out, and whether the crystal can be so doped or so heated isn't calculated.", "The remaining notes are on the crystal's structure and ground state.", "In a wide-gap oxide of Ti, V, Nb, Ta, Mo or W, the gap in r²SCAN is typically 0 to 15% below the measured edge of absorption, by our tests."], "caution": "Some of these results are doubtful; see the notes after them.", "structure": {"origin_choice": 2, "cell": {"a": 5.408, "c": 11.606}, "sites": [["La", "4a", 0, 0.25, 0.125], ["Ta", "4b", 0, 0.25, 0.625], ["O", "16f", 0.1621, 0.0079, 0.7116]], "relaxed_in": "r²SCAN", "starting_structure": "a calculated one from the Alexandria database"}, "values": {"net_doping_per_cm3": [1e+18, 1e+19, 1e+20, 1e+21], "seebeck_coefficient_microvolt_per_K": {"300 K": [777, 579, 381, 186], "600 K": [832, 634, 435, 237], "900 K": [864, 666, 467, 269]}, "seebeck_coefficient_with_scattering_by_density_of_states_microvolt_per_K": {"300 K": [732, 534, 337, 154], "600 K": [811, 612, 414, 219], "900 K": [852, 654, 456, 259]}, "seebeck_coefficient_by_axis_microvolt_per_K": {"a": {"300 K": [777, 578, 380, 186], "600 K": [832, 634, 436, 237], "900 K": [863, 665, 466, 268]}, "c": {"300 K": [779, 581, 383, 188], "600 K": [831, 633, 434, 235], "900 K": [868, 670, 471, 273]}}, "conductivity_over_relaxation_time_1e18_per_ohm_m_s": {"300 K": [0.0079, 0.079, 0.78, 7.3], "600 K": [0.0055, 0.055, 0.55, 5.2], "900 K": [0.0042, 0.042, 0.42, 4.0]}, "conductivity_over_relaxation_time_by_axis_1e18_per_ohm_m_s": {"a": {"300 K": [0.0099, 0.099, 0.99, 9.2], "600 K": [0.007, 0.07, 0.69, 6.6], "900 K": [0.0053, 0.053, 0.53, 5.1]}, "c": {"300 K": [0.0039, 0.039, 0.38, 3.6], "600 K": [0.0027, 0.027, 0.27, 2.5], "900 K": [0.0021, 0.021, 0.21, 2.0]}}, "fermi_level_below_the_valence_band_top_eV": {"300 K": [-0.17, -0.12, -0.06, 0.01], "600 K": [-0.41, -0.29, -0.17, -0.04], "900 K": [-0.65, -0.47, -0.29, -0.11]}, "conductivity_mass_in_electron_masses": {"300 K": [3.6, 3.6, 3.6, 3.9], "600 K": [5.1, 5.1, 5.1, 5.4], "900 K": [6.7, 6.7, 6.7, 7.0]}, "seebeck_mass_in_electron_masses": {"300 K": [9.0, 9.0, 9.0, 8.5], "600 K": [6.9, 6.9, 6.9, 6.6], "900 K": [5.9, 5.9, 5.9, 5.7]}, "highest_power_factor_over_relaxation_time_1e10_W_per_m_K2_s": {"300 K": 25, "600 K": 29, "900 K": 29}, "doping_at_that_power_factor_per_cm3": {"300 K": 1e+21, "600 K": 1e+21, "900 K": 1e+21}, "seebeck_coefficient_at_that_power_factor_microvolt_per_K": {"300 K": 186, "600 K": 237, "900 K": 269}, "gap_of_these_bands_eV": 5.17}, "ground_state": {"method": "r²SCAN", "program": "dft", "energy_above_hull_meV_per_atom": 13, "magnetic_order": "none"}, "notes_on_the_results": {"notes": ["The bands have a gap of 5.17 eV, against a gap of 5.21 eV without spin–orbit coupling. r²SCAN puts empty f bands too low and filled ones too high, so these results would be unreliable if the narrow f bands of La lay near a band edge, which this calculation doesn't tell.", "Within 0.3 eV of their top, the valence bands have maxima at a point near k = (0, 0, 0.61) (2 valleys), at a point near k = (0.01, 0.35, 1) (4 valleys), at the zone-boundary point k = (0, 0, 1) (one valley, 0.02 eV lower) and at a point near k = (0.25, 0.08, 1) (4 valleys, 0.26 eV lower). Here k is in the reciprocal axes of the conventional cell. Valleys with a barrier of under 15 meV between them count as one.", "The highest power factor is sought among the dopings of 10¹⁷ to 10²¹ per cm³ that give the coefficient the carriers' own sign, and leave the Fermi level within 0.5 eV of the gap. At 300, 600 and 900 K it is still rising at one of those limits.", "The remaining notes are on the crystal's structure and ground state.", "The crystal lies 13 meV per atom above another structure of this formula, a measured one (COD 1528966) in space group P2_1/c."]}, "run_times": {"this_property": ["r²SCAN+SOC single point with band energies, 2 runs (12 atoms, 75 k-points): 21 s (bands at 39 k-points) and 32 s (bands at 156 k-points) on 16 vCPUs (Intel Xeon).", "BoltzTraP2, band interpolation and Boltzmann transport (12 atoms, 21 bands, 155 irreducible k-points): 9 s on 4 vCPUs (AMD EPYC).", "BoltzTraP2, band interpolation and search for valleys (12 atoms, 21 bands, 155 irreducible k-points): 3 s on 4 vCPUs (AMD EPYC).", "Together these used 15 vCPU-minutes."]}}